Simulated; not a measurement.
{"reaction": "GeHMe3 → GeMe3 + H", "what": "Loss of H from trimethylgermane as a radical, in the gas", "ligands": {"Me": "methyl"}, "about": "Each species is calculated as one uncharged molecule in vacuum, in its lowest form found, whatever its form in a real solid, liquid or vapour. Molecules are chosen to fill series, and some have never been made.", "series": ["Loss of H from MHMe3 as a radical, in the gas", "Loss of X from GeMe3X as a radical, in the gas", "Loss of H from GeHZ3 as a radical, in the gas", "Loss of H from GeHₙMe₄₋ₙ as a radical, in the gas"], "method": {"program": "The DFT code, in Gaussian basis sets, with all electrons and scalar relativity (X2C).", "structures": "Shapes, conformers and spins were searched with the learned potential OrbMol-v2. The lowest few of each spin were then relaxed in PBE0-D3(BJ), which also gave the harmonic vibrations. That used x2c-TZVPPall on C and H, and the energies' basis on other atoms.", "energies": "Single points on those structures, each with a search for lower electronic states, in x2c-TZVPPall (quadruple zeta from K on) with added diffuse functions, and with no counterpoise correction. Open shells are unrestricted, and so is a singlet where that lowers it. Each species has the spin that is lowest in ωB97M-V, which is the main method. ωB97M(2) is a double hybrid.", "CCSD(T)": "On restricted Hartree–Fock orbitals, in x2c-TZVPPall, plus MP2's change on going to x2c-QZVPPall with added diffuse functions. Hf to Hg instead have cc-pwCVTZ-PP and cc-pwCVQZ-PP, with core potentials. The valence is correlated, with any shells just under it, and the rest is frozen. It isn't extrapolated to a complete basis.", "thermal_terms": "An ideal gas at 1 bar, of rigid rotors with PBE0-D3(BJ)'s unscaled harmonic vibrations. The entropy of modes under about 100 cm⁻¹ is damped by Grimme's formula. Only one conformer counts, so entropies and free energies of floppy molecules are rough. All the methods share these terms, and the spin–orbit shift.", "charges_and_bond_orders": "Intrinsic charges and spin populations come from the DFT code's own form of intrinsic atomic orbitals, and bond orders are Wiberg–Mayer indices in similar orbitals.", "spin_orbit_coupling": "Only degenerate radicals' first-order lowering is counted, from their PBE0 orbitals, or for a free atom from the DFT code's built-in PBE atom."}, "check_against_measurements": "On 36 measured main-group bond enthalpies (nearly all to H, halogens or alkyls, and none of them to Ga or In), ωB97M-V is off by a mean of 10 kJ/mol (3.1%), and passes the marks that were set beforehand. Its changes between like molecules are 18% off, and 40 of the 40 clear ones have the right sign. The other methods' mean errors are PBE0-D3(BJ) 4.7% on 39, r²SCAN-D4 5.4% on 39, ωB97M(2) 3.3%, CCSD(T) 3.3% on 38. Cases that the two ωB97M functionals were probably fitted to don't count for those.", "check_of_the_search": "Of 139 random reactions that were searched again, with 2.5 times the effort and other random starts, 0 of 263 species and 2 of 32 saddles came out over 4 kJ/mol lower. The largest fall in a barrier was 41 kJ/mol (13%). The reaction enthalpies moved by a mean of 0.1 kJ/mol (0.04%). That leaves out 1 whose repeat hadn't ended.", "products_less_reactants": {"enthalpy_at_298_K_kJ_per_mol": {"ωB97M-V": 356.3, "PBE0-D3(BJ)": 344.9, "r²SCAN-D4": 346.6, "ωB97M(2)": 361.1, "CCSD(T)": 362.3}, "agreement": "The 5 values agree on its sign. They span 17 kJ/mol, or 5% of ωB97M-V's.", "its_parts_kJ_per_mol": {"ωB97M-V electronic energy": 373.8, "spin–orbit shift": 0.0, "PBE0-D3(BJ) zero-point energy": -23.6, "heating to 298 K": 6.1}, "PBE0-D3(BJ)_entropy_at_298_K_J_per_mol_K": 121, "ωB97M-V_Gibbs_energy_at_1_bar_kJ_per_mol": {"298 K": 320, "500 K": 295, "700 K": 270}, "D3(BJ)_dispersion's_part_of_PBE0's_value_kJ_per_mol": 1.3}, "the_broken_bond_in_PBE0-D3(BJ)": {"ligand": "H", "distances_Å": {"Ge–H": 1.539}, "bond_order": 0.93, "relaxed_force_constant_N_per_m": 255, "ligand's_intrinsic_charge_e": -0.12, "ligand's_Bader_charge_e": -0.39, "electronic_energy_to_part_the_unrelaxed_fragments_kJ_per_mol": 362, "their_relaxation_afterwards_kJ_per_mol": {"the rest": 0, "the ligand": 0}}, "ceilings_on_the_rate": {"method": "A rough ceiling, as no path was searched: the equilibrium constant, times the rate at which the two products would rejoin if every collision of hard spheres 5 Å across did so, and at most kT/h. A barrier to rejoining, a change of spin or the need to line up makes the real rate lower, perhaps by powers of ten. It's the forward rate alone, in the high-pressure limit, so a small molecule at a reactor's pressure can be far slower, and a surface far faster. The rates aren't checked against measurements, and an error of 10 kJ/mol changes one 8-fold at 300 °C. The methods share their entropies, whose error can be tenfold too, and isn't in the spread.", "200 °C": {"log10_of_the_rate_per_s": {"ωB97M-V": -22.4, "PBE0-D3(BJ)": -21.1, "r²SCAN-D4": -21.3, "ωB97M(2)": -22.9, "CCSD(T)": -23.1}, "spread_across_methods_in_powers_of_ten": 1.9, "in_ωB97M-V": {"set_by": "the products' parting", "ΔH_kJ_per_mol": 359, "log10_of_the_prefactor_of_exp(−ΔH/RT)_per_s": 17.2}}, "300 °C": {"log10_of_the_rate_per_s": {"ωB97M-V": -15.5, "PBE0-D3(BJ)": -14.5, "r²SCAN-D4": -14.6, "ωB97M(2)": -16.0, "CCSD(T)": -16.1}, "spread_across_methods_in_powers_of_ten": 1.6, "in_ωB97M-V": {"set_by": "the products' parting", "ΔH_kJ_per_mol": 360, "log10_of_the_prefactor_of_exp(−ΔH/RT)_per_s": 17.2}}, "400 °C": {"log10_of_the_rate_per_s": {"ωB97M-V": -10.7, "PBE0-D3(BJ)": -9.8, "r²SCAN-D4": -10.0, "ωB97M(2)": -11.1, "CCSD(T)": -11.2}, "spread_across_methods_in_powers_of_ten": 1.3, "in_ωB97M-V": {"set_by": "the products' parting", "ΔH_kJ_per_mol": 360, "log10_of_the_prefactor_of_exp(−ΔH/RT)_per_s": 17.2}}}, "species": [{"species": "GeHMe3", "name": "trimethylgermane", "formula": "C3H10Ge", "spin": "singlet", "starts_relaxed": {"by the learned potential": 16, "by DFT, until clearly higher": 1}, "in_PBE0-D3(BJ)": {"bonds_to_the_centre": [{"ligand": "H", "count": 1, "distances_Å": {"Ge–H": 1.539}, "bond_order": 0.93, "relaxed_force_constant_N_per_m": 255, "ligand's_intrinsic_charge_e": -0.12}, {"ligand": "Me", "count": 3, "distances_Å": {"Ge–C": 1.95}, "bond_order": 0.93, "relaxed_force_constant_N_per_m": 259, "ligand's_intrinsic_charge_e": -0.25}], "angles_degrees": {"C–Ge–C": [110], "C–Ge–H": [109]}, "centre's_charge_e": {"intrinsic": 0.86, "Bader": 1.55}, "dipole_moment_D": 0.51, "highest_filled_level_eV": -8.25, "orbital_gap_eV": 8.06, "zero_point_energy_kJ_per_mol": 308.7, "entropy_at_298_K_J_per_mol_K": 348, "strongest_harmonic_infrared_bands_[cm⁻¹,km/mol]": [[601, 93], [845, 185], [863, 59], [2094, 179], [3147, 56]], "atoms_Å": "Ge 0.000 0.000 0.000; H 0.802 0.991 -0.862; C -1.352 0.980 1.007; H -0.884 1.719 1.659; H -1.932 0.293 1.624; H -2.035 1.498 0.332; C -0.859 -1.306 -1.164; H -1.434 -2.017 -0.569; H -0.113 -1.858 -1.738; H -1.536 -0.812 -1.862; C 1.216 -0.905 1.227; H 0.664 -1.613 1.847; H 1.983 -1.451 0.678; H 1.708 -0.184 1.881"}}, {"species": "GeMe3", "name": "trimethylgermanium", "formula": "C3H9Ge", "spin": "doublet", "⟨S²⟩_in_ωB97M-V": 0.751, "starts_relaxed": {"by the learned potential": 16, "by DFT, until clearly higher": 1}, "in_PBE0-D3(BJ)": {"bonds_to_the_centre": [{"ligand": "Me", "count": 3, "distances_Å": {"Ge–C": 1.962}, "bond_order": 0.94, "relaxed_force_constant_N_per_m": 238, "ligand's_intrinsic_charge_e": -0.24}], "angles_degrees": {"C–Ge–C": [110]}, "centre's_charge_e": {"intrinsic": 0.71, "Bader": 1.12}, "centre's_intrinsic_spin_population": 0.85, "dipole_moment_D": 0.63, "highest_filled_level_eV": -5.24, "orbital_gap_eV": 3.33, "zero_point_energy_kJ_per_mol": 285.1, "entropy_at_298_K_J_per_mol_K": 354, "strongest_harmonic_infrared_bands_[cm⁻¹,km/mol]": [[592, 64], [840, 120], [3043, 33], [3132, 24], [3158, 20]], "atoms_Å": "Ge 0.000 0.000 0.000; C 1.305 0.403 -1.408; H 0.815 0.469 -2.379; H 1.784 1.363 -1.193; H 2.074 -0.368 -1.454; C -1.364 1.409 0.058; H -0.885 2.368 0.274; H -2.096 1.201 0.838; H -1.881 1.484 -0.898; C 0.912 -0.106 1.733; H 1.391 0.853 1.950; H 1.676 -0.882 1.718; H 0.201 -0.328 2.529"}}, {"species": "H", "name": "hydrogen atom", "formula": "H", "smiles": "[H]", "spin": "doublet", "⟨S²⟩_in_ωB97M-V": 0.75}], "run_times": ["search over shapes, conformers and spins, with the learned potential OrbMol-v2, 2 runs (13 to 14 atoms): 31 to 43 s each on 4 vCPUs (AMD EPYC).", "PBE0-D3(BJ) relaxations and vibrations, in the DFT code, 3 runs (1 to 14 atoms): 4 to 91 s each on 4 vCPUs (AMD EPYC, Intel Xeon).", "single points in four functionals, with PBE0's charges and bond orders, in the DFT code, 3 runs (1 to 14 atoms): 7 to 69 s each on 4 vCPUs (AMD EPYC, Intel Xeon).", "CCSD(T) in a triple-zeta basis, and MP2 in a quadruple-zeta one, in the DFT code, 2 runs (13 to 14 atoms): 48 to 96 s each on 16 vCPUs (AMD EPYC).", "CCSD(T) in a triple-zeta basis, and MP2 in a quadruple-zeta one, in the DFT code (1 atoms): 2 s on 4 vCPUs (AMD EPYC).", "PBE0-D3(BJ) single points of the two unrelaxed fragments, in the DFT code (13 atoms): 8 s on 4 vCPUs (AMD EPYC)."]}